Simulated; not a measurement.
{"formula": "CaLaCr2O6", "space_group": "Pmn2_1", "property": "relaxed structure and formation energy", "method": {"name": "r²SCAN+U (U = 1 eV on Cr)", "program": "dft", "known_error": "On oxides and halides with a U in our tests, it missed measured formation enthalpies by 0.03 eV per atom and volumes by 1% on average. Its competing phases and elements may have used one too. Put on one zero, their energies agreed within 0.13 meV per atom in nine of ten, but about one magnetic run in fifty ended in another state."}, "notes": ["A learned potential took the relaxation's first steps, and DFT finished it. No distortion of lower symmetry was looked for, except any that an order of spins or orbitals brings, so the crystal may be unstable against one.", "The hull is built from a list of measured and predicted phases of these elements, in the same method. Most of those were relaxed by a learned potential and then loosely by DFT, which in a few left the potential's cell as it was.", "The energies of the metals with a U, and of O₂, F₂ and Cl₂, each have a shift that is fitted to measured formation enthalpies.", "A label such as O1 counts that element's sites, in the structure's order.", "The formation energy is relative to fcc Ca, double hcp La, Cr's fitted energy and O₂'s fitted energy.", "Our list of phases has no other structure of this formula, so none was compared.", "The relaxed crystal is itself among the listed phases, one from the Materials Project.", "Its gap is called direct or indirect in the zone of the magnetic cell, which is twice as large as the crystal's primitive cell and folds its bands.", "In our tests on oxides, the gap in r²SCAN with a U missed measured ones by 0.5 eV on average, and was about as often too wide as too narrow.", "r²SCAN+U can choose the wrong magnetic order, or give one to a crystal that really has none."], "caution": "Some of these results are doubtful; see the notes after them.", "structure": {"cell": {"a": 7.723, "b": 5.372, "c": 5.375}, "sites": [["Ca", "2a", 0, 0.2157, 0], ["La", "2a", 0, 0.7287, 0.4919], ["Cr", "4b", 0.2496, 0.2512, 0.4942], ["O", "2a", 0, 0.2602, 0.5642], ["O", "2a", 0, 0.764, 0.9352], ["O", "4b", 0.2132, 0.4653, 0.2083], ["O", "4b", 0.2189, 0.9705, 0.2732]], "relaxed_in": "r²SCAN+U (U = 1 eV on Cr)", "before_relaxation": {"source": "a calculated one from the Materials Project", "space_group": "Pmn2_1", "cell": {"a": 7.682, "b": 5.538, "c": 5.471}, "sites": [["Ca", "2a", 0, 0.2076, 0], ["La", "2a", 0, 0.7177, 0.4818], ["Cr", "4b", 0.2494, 0.2499, 0.4893], ["O", "2a", 0, 0.2675, 0.5705], ["O", "2a", 0, 0.7708, 0.9175], ["O", "4b", 0.2084, 0.4615, 0.2013], ["O", "4b", 0.2115, 0.9661, 0.2726]]}}, "values": {"formation_energy_eV_per_atom": -2.919, "energy_above_hull_meV_per_atom": 23, "band_gap_eV": 0.28, "gap_is_direct": false, "least_direct_gap_eV": 0.33, "density_g_per_cm3": 5.64, "volume_Å3_per_atom": 11.15, "magnetic_order": "antiferromagnetic", "kind_of_order_is_decided_in_this_method": true, "net_moment_μB_per_formula_unit": 0.0, "dimensions_of_bonding": 3, "is_polar": true, "nearest_neighbours_Å": {"Cr–O": 1.93, "Ca–O": 2.35, "La–O": 2.39}, "neighbours": {"Ca": "10 O at 2.35 to 3.04 Å [2 more O at 3.21 Å]", "La": "9 O at 2.39 to 2.88 Å [1 more O at 3.00 Å]", "Cr": "6 O at 1.93 to 1.97 Å [CrO₆ octahedron]", "O1": "2 Cr at 1.97 Å (158° apart), 1 Ca at 2.35 Å and 2 La at 2.55 and 2.88 Å", "O2": "2 Cr at 1.96 Å (161° apart), 1 La at 2.39 Å and 2 Ca at 2.45 and 2.97 Å", "O3": "2 Cr at 1.93 and 1.94 Å (157° apart), 1 Ca at 2.40 Å and 2 La at 2.65 and 2.71 Å", "O4": "2 Cr at 1.93 Å (160° apart), 1 La at 2.43 Å and 2 Ca at 2.60 and 2.68 Å"}, "shortest_distances_of_other_pairs_Å": {"Ca–Cr": 3.17, "La–Cr": 3.21, "Ca–La": 3.72, "Cr–Cr": 3.79}, "lowest_mixture_of_other_formulas": [{"formula": "LaCrO3", "space_group": "Pnma", "share_of_atoms": 0.5, "formation_energy_eV_per_atom": -3.199, "structure_is_from": "the Materials Project"}, {"formula": "CaCr2O4", "space_group": "Pnma", "share_of_atoms": 0.233, "formation_energy_eV_per_atom": -2.708, "structure_is_from": "the Materials Project"}, {"formula": "CaCrO4", "space_group": "I4_1/amd", "share_of_atoms": 0.2, "formation_energy_eV_per_atom": -2.456, "structure_is_from": "the Materials Project"}, {"formula": "CaO", "space_group": "Fm-3m", "share_of_atoms": 0.067, "formation_energy_eV_per_atom": -3.293, "structure_is_from": "the Materials Project"}], "energy_above_that_mixture_meV_per_atom": 23}, "notes_on_the_results": {"notes": ["Through its 10 O, Ca shares faces with 2 La and 4 Cr, edges with 4 La and 4 Cr, and corners with 8 Ca. Through its 9 O, La shares faces with 2 Ca and 2 Cr, edges with 4 Ca and 6 Cr, and corners with 6 La. Through its 6 O, Cr shares faces with 2 Ca and 1 La, edges with 2 Ca and 3 La, and corners with 6 Cr (Cr–O–Cr 157 to 161°).", "In its magnetic order, a distortion strains the crystal by up to 0.7% and shifts atoms by up to 0.03 Å, which is averaged out in the structure that is given. Before that averaging, half of Cr has 6 O at 1.89 to 1.97 Å and half has 6 O (1 at 1.95, 3 at 1.96 and 2 at 1.97 Å).", "Occupations of the d shells' natural orbitals, out of 1 for each spin, with U = 1 eV on Cr: half of Cr, majority 0.98 × 2, 0.49, 0.39, 0.35 and minority 0.31, 0.29, 0.19, 0.15 × 2; half of Cr, majority 0.98 × 2, 0.87, 0.32, 0.31 and minority 0.26, 0.25, 0.13, 0.12 × 2.", "The electrons with a U may settle in several states, and this is the lowest that a search found in this cell."]}, "run_times": {"relaxation_and_ground_state": ["r²SCAN+U single point, 13 runs (20 atoms): from 30 s (108 k-points, light settings) to 56 s (36 k-points, spin-polarised) on 4 vCPUs (AMD EPYC), summing to 9.8 min.", "r²SCAN+U single point, 36 runs (spin-polarised): from 14 s (20 atoms, 96 k-points, light settings) to 4.1 min (40 atoms, 240 k-points) on 16 vCPUs (AMD EPYC), summing to 31 min.", "r²SCAN+U search for the lowest filling of the orbitals, 3 runs (spin-polarised, light settings): from 40 s (40 atoms, 8 k-points) to 5.7 min (20 atoms, 12 k-points) on 4 vCPUs (AMD EPYC), summing to 12 min.", "r²SCAN+U relaxation, 7 runs (spin-polarised): from 61 s (20 atoms, 200 k-points, 6 steps) to 6.6 min (40 atoms, 96 k-points, 13 steps) on 16 vCPUs (AMD EPYC), summing to 23 min.", "r²SCAN+U single point with band energies, 4 runs (40 atoms, 240 k-points, spin-polarised): from 3.0 min (bands at 15 k-points) to 5.0 min (bands at 115 k-points) on 16 vCPUs (AMD EPYC), summing to 15 min.", "Together these used 20 vCPU-hours."]}}